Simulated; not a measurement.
{"formula": "Fr3MnF6", "space_group": "I4/mmm", "property": "orbital make-up of the electronic states", "method": {"name": "r²SCAN+U (U = 1.7 eV on Mn), with Löwdin's projections of the states", "program": "our DFT code", "known_error": "In our tests on eleven compounds of Cr to Ni, VASP's U, which acts on other orbitals than our DFT code's, gave the d states 1 to 9 points more of the valence edge, in one made the lowest empty state another band's, and moved the d states' centre up by up to 0.4 eV and the anion's p down by up to 0.6 in the five where those were compared, while another choice of orbitals often changes a share by 10 to 60% of itself."}, "notes": ["Our DFT code projects the states on free atoms' orbitals, made orthogonal by Löwdin's method, and our own script averages over energy, so counts and shares are approximate.", "A shell's centre is the mean energy of the middle 80% of its filled states, over all its element's atoms, and its marks are the means around their 10% and 90% points. Its count includes its share of the bonds, so a formally empty shell has one too.", "What a shell has below the lowest energy that is counted, as in the 2s bands of N, O and F, is left out, so its count can be short.", "Energies are from the valence-band top, and states are counted down to −12 eV. A shell may have gaps between its marks, so its centre is a mean and needn't be a level. Weight in a distant band can pull a mark far out, and the centre too.", "The U lowers the filled states of the shell that it acts on and raises the empty ones, so these figures depend on its size.", "The shares of the highest filled and the lowest empty state are means over any states that are degenerate with them. Those within 0.3 eV can differ, since a flatter band nearby can outweigh that state.", "The rest of the states lies in shells that aren't named, such as most elements' outer s, or in no orbital, as between the atoms. Most metals' empty p shells aren't projected on, so their neighbours' counts and shares take in part of that weight.", "The values leave out spin–orbit coupling.", "The remaining notes are on the crystal's structure and ground state.", "Nearly all the compounds of Fr from which the hull is built are copies of like elements' compounds, so a missing competing phase is likelier than usual.", "In our tests on five chlorides and bromides, the gap in r²SCAN with a U was up to 1.5 eV too narrow. We have tested no fluoride, whose gap may be several eV too narrow.", "r²SCAN+U can choose the wrong magnetic order, or give one to a crystal that really has none.", "With a U, an order of the d orbitals can distort a crystal far more than it really does."], "caution": "The crystal's structure or ground state is in some doubt; see the notes after the results.", "structure": {"cell": {"a": 6.704, "c": 9.946}, "sites": [["Fr", "2a", 0, 0, 0], ["Fr", "4d", 0, 0.5, 0.25], ["Mn", "2b", 0, 0, 0.5], ["F", "4e", 0, 0, 0.2885], ["F", "8h", 0.3025, 0.3025, 0]], "relaxed_in": "r²SCAN+U (U = 1.7 eV on Mn)", "starting_structure": "a guess, made by putting other elements into another crystal's structure, with its cell estimated from like compounds, by learned potentials and a fit to DFT's volumes"}, "values": {"filled_shells": {"Mn 3d": {"electrons_per_atom": 4.8, "centre_eV": -3.85, "lower_mark_eV": -6.1, "upper_mark_eV": -1.1}, "F 2p": {"electrons_per_atom": 5.7, "centre_eV": -3.63, "lower_mark_eV": -5.7, "upper_mark_eV": -2.4}}, "shares_within_0.3_eV_of_the_valence_band_top_percent": {"Mn 3d": 49, "F 2p": 47, "the rest": 4}, "shares_within_0.3_eV_of_the_conduction_band_bottom_percent": {"Mn 3d": 64, "F 2p": 31, "the rest": 5}, "shares_of_the_highest_filled_state_percent": {"F 2p": 49, "Mn 3d": 46, "the rest": 5}, "shares_of_the_lowest_empty_state_percent": {"Mn 3d": 66, "F 2p": 29, "the rest": 4}, "other_spins_edge_below_the_valence_band_top_eV": 2.25, "other_spins_edge_above_the_conduction_band_bottom_eV": 2.02, "top_and_bottom_have_opposite_spins": false}, "ground_state": {"method": "r²SCAN+U", "program": "our DFT code", "energy_above_hull_meV_per_atom": 13, "magnetic_order": "ferromagnetic", "kind_of_order_is_decided_in_this_method": false}, "notes_on_the_results": {"notes": ["The remaining notes are on the crystal's structure and ground state.", "The crystal's relaxation began in space group Fm-3m with 10 atoms in the primitive cell, and didn't keep that symmetry.", "Another structure of this formula, one built by analogy in space group P2_1/c, lies 5 meV per atom below the crystal.", "The magnetic order is undecided, since the lowest states are too close to rank with confidence.", "The gap depends on the order: in r²SCAN+U and on the same k-points, another state, with opposed spins and no net moment, has a gap that is 0.24 eV wider.", "The electrons with a U may settle in several states, and this is the lowest that a search found in this cell."]}, "run_times": {"this_property": ["Our DFT code, r²SCAN+U single point with density of states (10 atoms, 5×5×5 k-mesh, 11×11×11 k-mesh for the density of states, spin-polarised): 60 s on 16 vCPUs (Intel Xeon)."]}}